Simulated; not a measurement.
{"material": "amorphous Ta₅₂Al₄₈ oxide", "family": "optical oxide films and glasses", "design": {"base": "Ta", "second": "Al", "second_percent": 48, "third": null, "third_percent": 0, "fourth": null, "fourth_percent": 0}, "nominal_atomic_percent": {"Al": 15.89, "O": 66.89, "Ta": 17.22}, "method": "One cell of this glass, which learned potentials quenched from the melt and DFT then relaxed. One cell's values scatter about the glass's. Springs kept the hot anions from pairing. So fast a quench leaves more disorder than a real glass has, and the composition may really crystallise or unmix. VASP then calculated the cells in r²SCAN+rVV10 at one k-point, without spin. A cell counts as relaxed if no force is over 0.15 eV/Å. A learned potential proposes how the ions follow a strain or a field, and directions in which it slides are pinned. That can leave one cell's modulus a fifth too high. The moduli are Voigt's averages, an upper bound. Neighbours are counted within 1.32 times the cation's usual distance to its three nearest anions, and their means are over the cations. The mean bond length averages each kind of bond's median. The formation energy is from the elements' crystals and molecules, whose runs had their own cutoff and k-meshes, with no correction. The electrons' responses are plain r²SCAN's. The spectrum is of independent electrons on a finer mesh, with the empty bands raised by HSE06's shift. Tauc's line is fitted where α is 30,000 to 200,000 per cm, and no gap is given where it ends well below the cells' lowest transitions. The index is at 633 nm, from ε∞ in a finite field, with that spectrum's dispersion.", "check_against_measurements": {"summary": "Against measurements on dense films and bulk glasses of oxides and oxynitrides, this method's mean error, and its root-mean-square error in a change, were: density 1% low and 5% (45 cases); Young's modulus 18% low and 21% (29 cases); index 1% high and 3% (34 cases); dielectric constant κ 3% low and 37% (76 cases); Tauc gap 13% low and 23% (31 cases, and 1 with no value). Over amorphous materials of all sorts, they were 1% high and 2% for 50 bond lengths, and 1% high and 13% for 53 coordination numbers. No formation energy or thermal conductivity was compared.", "properties": {"density": {"bar": "met", "least_change_taken_as_resolved": "12%"}, "Young's modulus": {"bar": "missed, with an error in a change of 21% (23% among films), against a bar of 11% and 64% for predicting no change", "least_change_taken_as_resolved": "26%"}, "refractive index": {"bar": "missed, with an error in a change of 4.1% among films, against a bar of 3.5% and 19% for predicting no change", "least_change_taken_as_resolved": "7%"}, "dielectric constant κ": {"bar": "missed, with an error in a change of 37% (45% among films), against a bar of 15% and 90% for predicting no change", "least_change_taken_as_resolved": "57%"}, "Tauc gap": {"bar": "missed, with an error in a change of 23%, against a bar of 9% and 39% for predicting no change", "least_change_taken_as_resolved": "26%"}, "mean bond length": {"bar": "missed, with an error in a change of 2.7% among films, against a bar of 2% and 22% for predicting no change", "least_change_taken_as_resolved": "4%"}, "mean coordination number": {"bar": "missed, with an error in a change of 13% (15% among films), against a bar of 10% and 69% for predicting no change", "least_change_taken_as_resolved": "17%"}}}, "atoms_in_the_cell": {"Al": 16, "O": 69, "Ta": 18}, "density_g_per_cm3": 6.058, "youngs_modulus_gpa": 105.736, "mean_coordination": 5.118, "mean_bond_length_angstrom": 1.899, "formation_energy_ev_per_atom": -3.081, "static_dielectric_constant": 13.816, "refractive_index": 1.93, "tauc_gap_ev": 4.802, "bulk_modulus_gpa": 72.422, "shear_modulus_gpa": 42.07, "electronic_dielectric_constant": 3.603, "hse06_gap_between_levels_at_gamma_ev": 4.824, "failures": [], "structure_from_the_learned_potential": {"cubic_cell_side_angstrom": 11.059, "positions_angstrom": {"Al": [[6.348, 8.69, 10.799], [1.493, 3.238, 10.626], [0.132, 9.209, 0.883], [7.23, 1.707, 5.778], [2.004, 0.036, 10.952], [4.358, 4.427, 10.423], [4.905, 2.642, 7.743], [7.189, 0.169, 11.05], [3.156, 8.194, 0.203], [6.357, 2.668, 10.412], [2.446, 7.317, 5.779], [2.311, 1.079, 8.45], [2.628, 6.423, 8.554], [3.61, 9.267, 9.01], [10.652, 1.972, 6.568], [7.967, 7.875, 6.832]], "O": [[4.644, 8.899, 10.445], [2.905, 4.073, 0.423], [6.727, 2.486, 7.331], [3.33, 6.766, 1.177], [0.775, 4.862, 2.621], [10.687, 1.657, 2.956], [8.851, 7.793, 8.308], [6.986, 7.07, 10.826], [8.388, 7.358, 5.205], [3.6, 1.59, 7.48], [2.028, 2.22, 2.088], [3.073, 7.625, 4.189], [6.652, 9.836, 1.092], [3.513, 0.36, 0.819], [10.097, 3.077, 7.993], [6.885, 1.176, 9.545], [6.347, 1.676, 0.848], [0.957, 6.402, 8.011], [4.858, 2.974, 9.511], [6.062, 0.45, 5.919], [9.443, 5.564, 9.436], [4.452, 8.871, 2.102], [3.948, 5.206, 3.153], [7.967, 3.371, 9.809], [8.645, 7.178, 2.627], [10.1, 5.33, 6.51], [7.881, 9.573, 3.623], [8.807, 0.515, 0.478], [4.069, 5.589, 9.162], [1.935, 8.948, 6.288], [7.09, 2.296, 4.171], [2.491, 10.556, 9.268], [1.883, 9.333, 0.576], [10.493, 9.439, 2.504], [4.724, 4.155, 6.882], [11.059, 7.288, 1.085], [2.348, 3.353, 4.222], [6.491, 5.531, 5.547], [8.921, 5.283, 0.829], [6.063, 4.406, 0.079], [10.835, 9.576, 8.025], [7.359, 9.75, 9.825], [4.56, 2.805, 2.444], [9.23, 0.438, 8.815], [10.033, 9.13, 10.602], [5.432, 0.252, 3.065], [10.787, 6.944, 3.866], [6.754, 4.693, 2.786], [8.876, 1.571, 6.431], [0.121, 3.164, 5.296], [0.815, 0.919, 7.489], [7.765, 9.652, 6.9], [3.593, 6.777, 7.03], [1.228, 4.276, 9.264], [4.552, 9.717, 7.673], [6.11, 7.264, 3.205], [2.652, 7.86, 9.532], [10.315, 9.305, 5.398], [0.362, 0.191, 0.643], [1.499, 5.87, 5.451], [0.277, 0.652, 5.251], [10.945, 3.004, 0.245], [2.602, 0.527, 3.858], [1.985, 1.695, 10.073], [8.546, 2.721, 1.855], [6.21, 7.651, 6.976], [6.736, 5.483, 8.574], [5.333, 9.188, 4.751], [9.206, 4.996, 3.86]], "Ta": [[10.142, 1.593, 1.146], [10.974, 5.14, 4.902], [6.818, 2.855, 2.452], [2.603, 4.095, 2.494], [10.789, 5.005, 8.343], [5.906, 9.751, 6.437], [3.812, 1.069, 2.456], [7.703, 5.414, 10.364], [7.469, 5.987, 4.028], [4.177, 7.096, 2.858], [0.548, 10.137, 6.486], [10.177, 6.047, 2.038], [8.349, 2.006, 8.422], [1.167, 1.82, 3.996], [9.547, 8.58, 3.813], [9.167, 9.485, 9.061], [6.083, 9.544, 2.983], [5.41, 5.813, 7.288]]}}, "structure_relaxed_by_dft": {"cubic_cell_side_angstrom": 10.952, "positions_angstrom": {"Al": [[6.223, 8.538, 10.722], [1.562, 3.299, 10.435], [0.114, 9.187, 0.865], [7.186, 1.673, 5.654], [2.0, 0.043, 10.823], [4.445, 4.337, 10.343], [4.892, 2.575, 7.612], [7.082, 0.118, 10.932], [3.093, 8.026, 0.506], [6.376, 2.596, 10.27], [2.167, 7.115, 6.122], [2.351, 0.988, 8.336], [2.531, 6.122, 8.703], [3.433, 8.951, 9.021], [10.626, 1.947, 6.418], [7.845, 7.767, 6.755]], "O": [[4.515, 8.634, 10.435], [2.956, 4.112, 0.375], [6.701, 2.485, 7.198], [3.017, 6.565, 1.587], [0.744, 4.838, 2.619], [10.561, 1.692, 2.805], [8.694, 7.631, 8.249], [6.93, 6.956, 10.744], [8.298, 7.328, 5.13], [3.633, 1.467, 7.345], [2.053, 2.34, 1.945], [2.874, 7.523, 4.511], [6.508, 9.703, 1.107], [3.556, 0.391, 0.683], [10.173, 3.092, 7.853], [6.86, 1.13, 9.378], [6.251, 1.604, 0.805], [1.034, 6.474, 7.676], [4.874, 2.914, 9.38], [6.012, 0.427, 5.879], [9.471, 5.493, 9.273], [4.261, 8.691, 2.108], [4.009, 5.18, 3.426], [7.995, 3.308, 9.688], [8.562, 7.162, 2.551], [9.955, 5.345, 6.368], [7.727, 9.552, 3.638], [8.698, 0.503, 0.446], [4.199, 5.555, 9.162], [1.954, 8.882, 6.448], [7.04, 2.304, 4.063], [2.401, 10.359, 9.175], [1.876, 9.292, 0.664], [10.35, 9.442, 2.464], [4.602, 4.095, 6.798], [0.048, 7.283, 1.053], [2.391, 3.33, 4.098], [6.451, 5.422, 5.513], [8.913, 5.233, 0.754], [6.123, 4.282, 0.1], [10.669, 9.421, 7.94], [7.204, 9.619, 9.738], [4.545, 2.932, 2.299], [9.194, 0.414, 8.701], [9.872, 9.04, 10.518], [5.342, 0.295, 3.038], [10.692, 6.929, 3.842], [6.647, 4.726, 2.683], [8.846, 1.575, 6.321], [0.116, 3.138, 5.14], [0.822, 0.903, 7.424], [7.633, 9.538, 6.9], [3.529, 6.675, 7.176], [1.484, 4.549, 9.13], [4.492, 9.525, 7.773], [6.022, 7.261, 3.282], [2.493, 7.563, 9.712], [10.229, 9.257, 5.33], [0.348, 0.242, 0.534], [1.524, 5.618, 5.404], [0.364, 0.673, 5.148], [10.873, 3.062, 0.06], [2.567, 0.522, 3.633], [2.041, 1.735, 9.894], [8.45, 2.78, 1.69], [6.087, 7.548, 6.851], [6.744, 5.384, 8.462], [5.1, 9.118, 4.732], [9.088, 4.96, 3.749]], "Ta": [[10.023, 1.666, 0.998], [10.875, 5.086, 4.735], [6.727, 2.896, 2.351], [2.702, 4.245, 2.435], [10.743, 5.011, 8.094], [5.747, 9.63, 6.442], [3.788, 1.159, 2.299], [7.7, 5.355, 10.206], [7.371, 5.942, 3.989], [4.019, 7.079, 3.204], [0.561, 10.054, 6.458], [10.1, 6.037, 1.981], [8.317, 1.971, 8.289], [1.173, 1.846, 3.825], [9.42, 8.555, 3.769], [9.019, 9.354, 8.959], [5.95, 9.461, 2.989], [5.304, 5.734, 7.272]]}}, "run_times": ["melt and quench on the learned potential PET-MAD-S 1.6 (with VASP's single points, to correct its pressure), 6 runs (102 to 103 atoms): 5,646 to 7,808 s each on 4 vCPUs (AMD EPYC).", "r²SCAN+rVV10 relaxation in VASP, 6 runs (102 to 103 atoms): 384 to 3,639 s each on 16 vCPUs (AMD EPYC, Intel Xeon).", "r²SCAN response to a field in VASP, 4 runs (102 to 103 atoms): 899 to 1,480 s each on 16 vCPUs (AMD EPYC, Intel Xeon).", "r²SCAN+rVV10 force constants in VASP, 4 runs (102 to 103 atoms): 444 to 668 s each on 16 vCPUs (AMD EPYC, Intel Xeon).", "r²SCAN+rVV10 elastic constants in VASP, 6 runs (102 to 103 atoms): 708 to 1,520 s each on 16 vCPUs (AMD EPYC, Intel Xeon).", "HSE06 levels in VASP, 4 runs (102 to 103 atoms): 190 to 359 s each on 16 vCPUs (Intel Xeon).", "r²SCAN optical spectrum in VASP, 4 runs (102 to 103 atoms): 437 to 1,013 s each on 16 vCPUs (AMD EPYC, Intel Xeon)."]}